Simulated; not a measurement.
{"step": "NHN* → N2* + H*", "face": "Mo(111)", "about": "Part of a network of reactions for the thermal atomic layer deposition of Mo on itself. The slab was cut from the crystal at rev-vdW-DF2's lattice (a = 3.149 Å), and is 9.7 Å thick, with its lowest 50% of atoms held. In rev-vdW-DF2 its surface energy is 8% above that of the lowest face that was tried, (110). In rev-vdW-DF2's tests of this slab with Cl, CO and an adatom, a finer k-mesh than the energies' moved an energy of adsorption by up to 0.03 eV (1.5%), a wider cell (where the site was the same) by 0.010 eV (0.6%), and more held layers by 0.06 eV (3.7%), where the percentages are of those energies' mean size.", "method": "Plane-wave PAW DFT in our DFT code. rev-vdW-DF2 made the structures and vibrations, from starts that learned potentials proposed, and r²SCAN+rVV10, optB88-vdW and RPBE are single points on those structures. optB88-vdW is close kin to rev-vdW-DF2, so their agreement shows little, and RPBE has no dispersion, so it binds large fragments too weakly. A star marks what is adsorbed. Each fragment is alone in its cell on a clean face, where a film that grows is crowded and rough. Energies are electronic, with no zero-point energy unless they say so. The slab is Mo84, with its lowest 42 atoms held, in a cell of 1.20 nm² by 25 Å, with a dipole correction. Its k-mesh is 2×2 shifted for structures and 3×3 shifted for energies, which are extrapolated from a Gaussian smearing of 0.2 eV. Each energy had a search for lower electronic states. rev-vdW-DF2's also tested for a magnet, and the other methods have spin only where it found one. Wavenumbers are with the slab held still, so by the reduced mass the stretch of a bond to one of its atoms is too low, by up to about half where that atom is much the lighter. Reactants and products are each at their lowest found, and apart, from runs that aren't among those timed here. Atoms count as bonded within 1.22 times the sum of their covalent radii plus 0.1 Å, and hollows of different stacking aren't told apart.", "search": "The learned potential PET-MAD began 18 scans and 40 guesses with the bonds half made, and refined the lowest, which it also tried at 24 other places. Another learned potential climbed from 32 copies of the lowest tops. DFT tried 2 of the lowest paths, and a lower one may exist. Moves between sites and conformers are taken to be faster than the step. One calculator jumped between all these structures, which is the likely cause of any warning on its trajectory's energy.", "known_errors": ["Against 15 barriers of small molecules on Ru, Rh, Ir and NiAl, derived from measurements (three are those of functionals that match molecular beams, one of them RPBE), the mean absolute error was 0.41 eV (46% of the mean size) in rev-vdW-DF2, 0.50 (55%) in r²SCAN+rVV10, 0.35 (39%) in optB88-vdW and 0.16 (18%) in RPBE. On average rev-vdW-DF2 put the 7 from the gas 0.56 eV (77%) too low, the 5 splittings on the surface 0.29 eV (31%) too low and the 3 recombinations 0.28 eV (22%) too high. In rev-vdW-DF2, 29 differences between them of over 0.2 eV (0.87 on average) were 58% off, and 86% had the right sign. So rev-vdW-DF2 missed our pass mark (0.2 eV and 25%, with differences under 50% off and 85% right in sign). RPBE met it. Trends between faces are barely tested. No measured case had a halogen, a precursor or a large ligand, or was on Mo or a silicide.", "A random 162 steps were searched again on PET-MAD alone, about three times as hard and from another seed. In rev-vdW-DF2 its top was over 0.1 eV lower (about 14% of a typical barrier) in 24, and that much higher in 11. Only 10 of the lower ones were converged saddles that lead to the products, and those were at most 0.5 eV lower.", "As a test of the program alone, VASP made r²SCAN+rVV10 single points on the same structures for 1099 steps of smaller fragments without spin. Its barriers differed from our DFT code's by a mean 0.004 eV (0.6% of their mean size), and by at most 0.03."], "outcome": "The top is a saddle that was converged on DFT's forces, with a negative curvature along its mode. DFT relaxations from its two sides gave the structures before and after it. Those could stop at 0.05 eV/Å, so either may be a shelf and no true minimum.", "top_above_the_reactants_eV": {"rev-vdW-DF2": 0.81, "r²SCAN+rVV10": 0.83, "optB88-vdW": 0.82, "RPBE": 0.59, "range": "0.24 eV, 31% of their mean size (0.02 eV without RPBE)"}, "reaction_energy_eV": {"rev-vdW-DF2": -0.58, "r²SCAN+rVV10": -0.68, "optB88-vdW": -0.55, "RPBE": -0.56, "range": "0.13 eV, 22% of their mean size (0.13 eV without RPBE)", "signs": "agree"}, "rates": {"about": "By transition-state theory, at kT/h over the highest in free energy of the top and the two sides, with no tunnelling, diffusion or count of equivalent paths. Where two fragments meet, a constant is per site, and is to be multiplied by both coverages. The adsorbate's atoms vibrate harmonically on a rigid slab, with imaginary modes and those under 50 cm⁻¹ raised to that, which understates the entropy of what is loosely bound.", "°C": [200, 300, 400], "forward": {"rev-vdW-DF2_zero_point_change_to_the_top_eV": -0.15, "rev-vdW-DF2_prefactor_over_the_top_at_300_°C_per_s": "1.1e+13", "log10_rate_constant_per_s": {"rev-vdW-DF2": [5.9, 7.2, 8.1], "r²SCAN+rVV10": [5.7, 7.0, 8.0], "optB88-vdW": [5.8, 7.1, 8.1], "RPBE": [8.3, 9.2, 9.8], "range": [2.6, 2.2, 1.8], "range_without_RPBE": [0.2, 0.2, 0.1]}}, "backward": {"rev-vdW-DF2_zero_point_change_to_the_top_eV": 0.0, "rev-vdW-DF2_prefactor_over_the_top_at_300_°C_per_s": "8.9e+12", "log10_rate_constant_per_s": {"rev-vdW-DF2": [-1.9, 0.7, 2.5], "r²SCAN+rVV10": [-3.2, -0.3, 1.7], "optB88-vdW": [-1.6, 1.0, 2.8], "RPBE": [0.7, 2.8, 4.4], "range": [3.9, 3.1, 2.7], "range_without_RPBE": [1.6, 1.3, 1.1]}}}, "in_rev-vdW-DF2": {"apart": {"NHN*": "N to 4 Mo; N to 3 Mo", "H*": "H to 2 Mo", "N2*": "N to 4 Mo (×2)"}, "along_the_path": {"before": {"eV_against_the_top_on_the_structures_mesh": -0.67, "parting_N2–H3_Å": 1.03, "bonded": "N to 2 Mo; N to 1 Mo"}, "top": {"eV_against_the_top_on_the_structures_mesh": 0.0, "parting_N2–H3_Å": 1.27, "bonded": "N to 2 Mo (×2); H to 1 Mo"}, "after": {"eV_against_the_top_on_the_structures_mesh": -1.37, "parting_N2–H3_Å": 2.91, "bonded": "N to 2 Mo (×2); H to 2 Mo"}}, "at_the_top": {"bonds_to_the_slab_Å": {"N1–Mo(s)": [1.99, 2.17], "N2–Mo(s)": [2.06, 2.33], "H3–Mo(s)": [1.97]}, "own_bonds_Å": {"N1–N2": 1.28, "N2–H3": 1.27}, "bader_charge_e": -1.13, "bader_charges_e": {"N1": -0.63, "N2": -0.59, "H3": 0.09}, "work_function_eV": {"clean": 4.27, "with_it": 4.37}, "d_band_centre_of_the_bonded_atoms_when_clean_eV": -0.13, "largest_move_of_a_slab_atom_Å": 0.16, "wavenumbers_cm-1": "943i 177 259 365 390 448 772 1275 1416", "structure_Å": "N1 0.00 0.00 1.20; N2 0.45 1.19 1.28; H3 1.68 1.20 0.97; Mo(s) -0.81 0.80 -0.64; Mo(s) 0.13 -1.68 0.13; Mo(s) 0.95 2.81 0.10"}}, "run_times": ["a search for a fragment's poses with the learned potential PET-MAD (87 atoms): 123 s on 16 vCPUs (AMD EPYC).", "a search for a step's saddles with the learned potential PET-MAD (87 atoms): 450 s on 16 vCPUs (Intel Xeon).", "rev-vdW-DF2 search for a saddle and its ends in our DFT code, with the learned potential PET-MAD choosing the steps (87 atoms): 2,746 s on 16 vCPUs (Intel Xeon).", "rev-vdW-DF2 relaxation of a slab in our DFT code (84 atoms): 71 s on 16 vCPUs (Intel Xeon).", "rev-vdW-DF2 single point on a slab in our DFT code, with a search for lower electronic states, 3 runs (84 to 87 atoms): 55 to 929 s each on 16 vCPUs (AMD EPYC, Intel Xeon).", "r²SCAN+rVV10 single point on a slab in our DFT code, with a search for lower electronic states, 2 runs (84 to 87 atoms): 183 to 316 s each on 16 vCPUs (AMD EPYC, Intel Xeon).", "optB88-vdW single point on a slab in our DFT code, with a search for lower electronic states, 2 runs (84 to 87 atoms): 81 to 181 s each on 16 vCPUs (Intel Xeon).", "RPBE single point on a slab in our DFT code, with a search for lower electronic states, 2 runs (84 to 87 atoms): 67 to 168 s each on 16 vCPUs (AMD EPYC, Intel Xeon).", "searches for saddles and their ends with a learned potential, and not DFT (87 atoms): 7 s on one shared H100.", "rev-vdW-DF2 force constants of an adsorbate by finite differences in our DFT code (87 atoms): 430 s on 16 vCPUs (AMD EPYC)."]}